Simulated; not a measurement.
{"step": "C2H5* → CH3CH* + H*", "face": "NiAl(110)", "about": "Part of a network of reactions for the thermal atomic layer deposition of NiAl on itself. The slab was cut from the crystal at rev-vdW-DF2's lattice (a = 2.881 Å), and is 6.2 Å thick, with its lowest 50% of atoms held and Al and Ni outermost. In rev-vdW-DF2 it had the lowest surface energy of 8 endings of 5 low-index faces that aren't polar, each in its smallest cell, at chemical potentials midway between those of the film's equilibria with its two neighbouring solids. In rev-vdW-DF2's tests of this slab with Cl, CO and an adatom, a finer k-mesh than the energies' moved an energy of adsorption by up to 0.02 eV (1.2%), a wider cell (where the site was the same) by 0.01 eV (1.1%), and more held layers by 0.04 eV (2.9%), where the percentages are of those energies' mean size.", "method": "Plane-wave PAW DFT in our DFT code. rev-vdW-DF2 made the structures and vibrations, from starts that learned potentials proposed, and r²SCAN+rVV10, optB88-vdW and RPBE are single points on those structures. optB88-vdW is close kin to rev-vdW-DF2, so their agreement shows little, and RPBE has no dispersion, so it binds large fragments too weakly. A star marks what is adsorbed. Each fragment is alone in its cell on a clean face, where a film that grows is crowded and rough. Energies are electronic, with no zero-point energy unless they say so. The slab is Al32Ni32, with its lowest 32 atoms held, in a cell of 0.94 nm² by 22.5 Å, with a dipole correction. Its k-mesh is 2×2 shifted for structures and 3×3 for energies, which are extrapolated from a Gaussian smearing of 0.2 eV. Each energy had a search for lower electronic states. rev-vdW-DF2's also tested for a magnet, and the other methods have spin only where it found one. Wavenumbers are with the slab held still, so by the reduced mass the stretch of a bond to one of its atoms is too low, by up to about half where that atom is much the lighter. Reactants and products are each at their lowest found, and apart, from runs that aren't among those timed here. Atoms count as bonded within 1.22 times the sum of their covalent radii plus 0.1 Å, and hollows of different stacking aren't told apart.", "search": "The learned potential PET-MAD began 18 scans and 40 guesses with the bonds half made, and refined the lowest, which it also tried at 24 other places. Another learned potential climbed from 32 copies of the lowest tops. DFT tried 2 of the lowest paths, and a lower one may exist. Moves between sites and conformers are taken to be faster than the step. One calculator jumped between all these structures, which is the likely cause of any warning on its trajectory's energy.", "known_errors": ["Against 15 barriers of small molecules on Ru, Rh, Ir and NiAl, derived from measurements (three are those of functionals that match molecular beams, one of them RPBE), the mean absolute error was 0.41 eV (46% of the mean size) in rev-vdW-DF2, 0.50 (55%) in r²SCAN+rVV10, 0.35 (39%) in optB88-vdW and 0.16 (18%) in RPBE. On average rev-vdW-DF2 put the 7 from the gas 0.56 eV (77%) too low, the 5 splittings on the surface 0.29 eV (31%) too low and the 3 recombinations 0.28 eV (22%) too high. In rev-vdW-DF2, 29 differences between them of over 0.2 eV (0.87 on average) were 58% off, and 86% had the right sign. So rev-vdW-DF2 missed our pass mark (0.2 eV and 25%, with differences under 50% off and 85% right in sign). RPBE met it. Trends between faces are barely tested. No measured case had a halogen, a precursor or a large ligand, or was on Mo or a silicide.", "A random 162 steps were searched again on PET-MAD alone, about three times as hard and from another seed. In rev-vdW-DF2 its top was over 0.1 eV lower (about 14% of a typical barrier) in 24, and that much higher in 11. Only 10 of the lower ones were converged saddles that lead to the products, and those were at most 0.5 eV lower.", "As a test of the program alone, VASP made r²SCAN+rVV10 single points on the same structures for 1099 steps of smaller fragments without spin. Its barriers differed from our DFT code's by a mean 0.004 eV (0.6% of their mean size), and by at most 0.03."], "outcome": "The top is a saddle that was converged on DFT's forces, with a negative curvature along its mode. DFT relaxations from its two sides gave the structures before and after it. Those could stop at 0.05 eV/Å, so either may be a shelf and no true minimum.", "top_above_the_reactants_eV": {"rev-vdW-DF2": 0.78, "r²SCAN+rVV10": 0.67, "optB88-vdW": 0.88, "RPBE": 1.0, "range": "0.33 eV, 40% of their mean size (0.21 eV without RPBE)"}, "reaction_energy_eV": {"rev-vdW-DF2": 0.35, "r²SCAN+rVV10": 0.12, "optB88-vdW": 0.5, "RPBE": 0.62, "range": "0.50 eV, 126% of their mean size (0.38 eV without RPBE)", "signs": "agree"}, "rates": {"about": "By transition-state theory, at kT/h over the highest in free energy of the top and the two sides, with no tunnelling, diffusion or count of equivalent paths. Where two fragments meet, a constant is per site, and is to be multiplied by both coverages. The adsorbate's atoms vibrate harmonically on a rigid slab, with imaginary modes and those under 50 cm⁻¹ raised to that, which understates the entropy of what is loosely bound.", "°C": [200, 300, 400], "forward": {"rev-vdW-DF2_zero_point_change_to_the_top_eV": -0.16, "rev-vdW-DF2_prefactor_over_the_top_at_300_°C_per_s": "2.1e+12", "log10_rate_constant_per_s": {"rev-vdW-DF2": [5.6, 6.9, 7.7], "r²SCAN+rVV10": [6.8, 7.9, 8.6], "optB88-vdW": [4.5, 5.9, 6.9], "RPBE": [3.3, 5.0, 6.1], "range": [3.5, 2.9, 2.5], "range_without_RPBE": [2.3, 2.0, 1.7]}}, "backward": {"rev-vdW-DF2_zero_point_change_to_the_top_eV": 0.01, "rev-vdW-DF2_prefactor_over_the_top_at_300_°C_per_s": "1.4e+13", "log10_rate_constant_per_s": {"rev-vdW-DF2": [8.3, 9.2, 9.8], "r²SCAN+rVV10": [7.1, 8.2, 9.0], "optB88-vdW": [8.9, 9.6, 10.2], "RPBE": [9.0, 9.7, 10.3], "range": [1.9, 1.5, 1.3], "range_without_RPBE": [1.8, 1.4, 1.2]}}}, "in_rev-vdW-DF2": {"apart": {"C2H5*": "C to 1 Al", "CH3CH*": "C to 1 Al and 2 Ni; H to 1 Ni", "H*": "H to 1 Al and 2 Ni"}, "along_the_path": {"before": {"eV_against_the_top_on_the_structures_mesh": -0.76, "parting_C1–H2_Å": 1.13, "bonded": "C to 1 Al"}, "top": {"eV_against_the_top_on_the_structures_mesh": 0.0, "parting_C1–H2_Å": 1.88, "bonded": "C to 1 Al and 1 Ni; H to 1 Ni"}, "after": {"eV_against_the_top_on_the_structures_mesh": -0.06, "parting_C1–H2_Å": 2.37, "bonded": "C to 1 Al and 1 Ni; H to 1 Ni"}}, "at_the_top": {"bonds_to_the_slab_Å": {"C1–Al(s)": [2.02], "C1–Ni(s)": [2.07], "H2–Ni(s)": [1.5]}, "own_bonds_Å": {"C1–H3": 1.1, "C1–C4": 1.52, "C4–H5": 1.1, "C4–H6": 1.1, "C4–H7": 1.1}, "bader_charge_e": -0.93, "bader_charges_e": {"C1": -0.74, "H2": -0.2, "H3": 0.0, "C4": 0.03, "H5": 0.01, "H6": -0.04, "H7": 0.01}, "work_function_eV": {"clean": 4.89, "with_it": 4.54}, "d_band_centre_of_the_bonded_atoms_when_clean_eV": -1.53, "largest_move_of_a_slab_atom_Å": 0.18, "wavenumbers_cm-1": "601i 73 131 178 247 268 391 451 880 931 978 1008 1222 1348 1401 1423 1826 2882 2923 2945 2964", "structure_Å": "C1 0.00 0.00 1.62; H2 -1.79 0.46 1.27; H3 0.03 1.02 2.05; C4 -0.14 -1.01 2.75; H5 0.69 -0.87 3.47; H6 -0.08 -2.06 2.41; H7 -1.08 -0.90 3.31; Al(s) 1.32 -0.22 0.12; Ni(s) -1.27 -0.13 -0.01"}}, "run_times": ["a search for a fragment's poses with the learned potential PET-MAD (71 atoms): 144 s on 16 vCPUs (AMD EPYC).", "a search for a step's saddles with the learned potential PET-MAD (71 atoms): 489 s on 16 vCPUs (AMD EPYC).", "rev-vdW-DF2 search for a saddle and its ends in our DFT code, with the learned potential PET-MAD choosing the steps (71 atoms): 456 s on 16 vCPUs (AMD EPYC).", "rev-vdW-DF2 relaxation of a slab in our DFT code (64 atoms): 23 s on 16 vCPUs (AMD EPYC).", "rev-vdW-DF2 single point on a slab in our DFT code, with a search for lower electronic states, 3 runs (64 to 71 atoms): 11 to 170 s each on 16 vCPUs (AMD EPYC).", "r²SCAN+rVV10 single point on a slab in our DFT code, with a search for lower electronic states, 2 runs (64 to 71 atoms): 71 to 98 s each on 16 vCPUs (AMD EPYC).", "optB88-vdW single point on a slab in our DFT code, with a search for lower electronic states, 2 runs (64 to 71 atoms): 18 to 39 s each on 16 vCPUs (AMD EPYC).", "RPBE single point on a slab in our DFT code, with a search for lower electronic states, 2 runs (64 to 71 atoms): 17 to 34 s each on 16 vCPUs (AMD EPYC, Intel Xeon).", "searches for saddles and their ends with a learned potential, and not DFT (71 atoms): 11 s on one shared H100.", "rev-vdW-DF2 force constants of an adsorbate by finite differences in our DFT code, 2 runs (71 atoms): 217 to 237 s each on 16 vCPUs (AMD EPYC)."]}